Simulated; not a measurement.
{"formula": "C2H9GeNO", "space_group": "Pnma", "property": "effective masses", "method": {"name": "r²SCAN+rVV10 without spin–orbit coupling or phonons, as the bare bands' conductivity masses, averaged over each edge's carriers at 300 K", "program": "The DFT code and BoltzTraP2 26.3.1", "known_error": "We have no test on crystals of molecules, whose masses depend strongly on the functional, and whose real carriers often hop as small polarons."}, "notes": ["A carrier's mass is the harmonic mean over directions.", "The distance to the next band is the least at one k-point, among the states within 0.1 eV of the edge.", "Values are capped at 50 mₑ. A heavier mass is only rough, and the interpolation's noise can make it far too light.", "Coordinates of k are in the reciprocal axes of the conventional cell.", "The remaining notes are on the crystal's structure and ground state.", "In a crystal of molecules, the gap in r²SCAN+rVV10 was typically 35 to 45% narrower than by G₀W₀ in our tests."], "structure": {"cell": {"a": 7.913, "b": 9.465, "c": 6.941}, "sites": [["N", "4c", 0.244, 0.25, 0.1089], ["H", "4c", 0.1302, 0.25, 0.5773], ["H", "8d", 0.0123, 0.6152, 0.1448], ["H", "8d", 0.0414, 0.6198, 0.661], ["H", "8d", 0.2013, 0.6202, 0.8411], ["H", "8d", 0.2379, 0.5309, 0.6204], ["Ge", "4c", 0.0725, 0.25, 0.7863], ["C", "8d", 0.1784, 0.6231, 0.686], ["O", "4c", 0.2796, 0.25, 0.9034]], "relaxed_in": "r²SCAN+rVV10", "starting_structure": "a measured one from the Crystallography Open Database"}, "values": {"electron_mass_mₑ": 0.93, "electron_masses_by_direction_mₑ": {"along b": 0.79, "along a": 0.91, "along c": 1.1}, "electron_density_of_states_mass_mₑ": 1.4, "effective_density_of_conduction_states_at_300_K_per_cm3": 3.9e+19, "conduction_bottom_at": "near k = (0, 0, 0.15)", "distance_to_the_next_conduction_band_eV": 0.39, "hole_mass_mₑ": 2.4, "hole_masses_by_direction_mₑ": {"along a": 1.3, "along c": 2.0, "along b": "over 50"}, "hole_density_of_states_mass_mₑ": 4.8, "effective_density_of_valence_states_at_300_K_per_cm3": 2.6e+20, "valence_top_at": "zone-boundary point k = (0, 0.5, 0)", "distance_to_the_next_valence_band_eV": 0.0}, "ground_state": {"method": "r²SCAN+rVV10", "program": "dft", "energy_above_hull_meV_per_atom": 333, "magnetic_order": "none"}, "notes_on_the_results": {"notes": ["Holes, whose edge lies at the zone-boundary point k = (0, 0.5, 0): 1.33 mₑ along a, 2.02 along c and 51 along b, with a harmonic mean of 2.37. Their density-of-states mass, with all bands and valleys, is 4.81 mₑ. Two bands meet at the edge, to within 5 meV.", "The remaining notes are on the crystal's structure and ground state.", "Its volume ends 7% smaller than in the measured structure from which it began. The calculation leaves out thermal and zero-point expansion."]}, "run_times": {"this_property": ["r²SCAN+rVV10 single point with band energies, 6 runs (56 atoms, 24 k-points): from 7 s (bands at 2 k-points) to 47 s (bands at 320 k-points) on 16 vCPUs (AMD EPYC), summing to 2.7 min.", "BoltzTraP2, band interpolation and Boltzmann transport (56 atoms, 6 bands, 405 irreducible k-points): 3 s on 4 vCPUs (AMD EPYC).", "Together these used 43 vCPU-minutes."]}}